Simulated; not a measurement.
{"reaction": "SnHBr3 → SnHBr2 + Br", "what": "Loss of Br from tribromohydridotin as a radical, in the gas", "about": "Each species is calculated as one uncharged molecule in vacuum, in its lowest form found, whatever its form in a real solid, liquid or vapour. Molecules are chosen to fill series, and some have never been made.", "series": ["Loss of Br from MHBr3 as a radical, in the gas", "Loss of X from SnHX3 as a radical, in the gas", "Loss of Br from SnBrₙH₄₋ₙ as a radical, in the gas"], "method": {"program": "The DFT code, in Gaussian basis sets, with all electrons and scalar relativity (X2C).", "structures": "Shapes, conformers and spins were searched with the learned potential OrbMol-v2. The lowest few of each spin were then relaxed in PBE0-D3(BJ), which also gave the harmonic vibrations. That used x2c-TZVPPall on C and H, and the energies' basis on other atoms.", "energies": "Single points on those structures, each with a search for lower electronic states, in x2c-TZVPPall (quadruple zeta from K on) with added diffuse functions, and with no counterpoise correction. Open shells are unrestricted, and so is a singlet where that lowers it. Each species has the spin that is lowest in ωB97M-V, which is the main method. ωB97M(2) is a double hybrid.", "CCSD(T)": "On restricted Hartree–Fock orbitals, in x2c-TZVPPall, plus MP2's change on going to x2c-QZVPPall with added diffuse functions. Hf to Hg instead have cc-pwCVTZ-PP and cc-pwCVQZ-PP, with core potentials. The valence is correlated, with any shells just under it, and the rest is frozen. It isn't extrapolated to a complete basis.", "thermal_terms": "An ideal gas at 1 bar, of rigid rotors with PBE0-D3(BJ)'s unscaled harmonic vibrations. The entropy of modes under about 100 cm⁻¹ is damped by Grimme's formula. Only one conformer counts, so entropies and free energies of floppy molecules are rough. All the methods share these terms, and the spin–orbit shift.", "charges_and_bond_orders": "Intrinsic charges and spin populations come from the DFT code's own form of intrinsic atomic orbitals, and bond orders are Wiberg–Mayer indices in similar orbitals.", "spin_orbit_coupling": "Its shift is that of self-consistent two-component PBE0, in a triple-zeta basis with spin–orbit core potentials on heavy atoms. A light degenerate radical has its first-order lowering instead, and a free F, Cl or Br atom has its hydride's shift plus that lowering (an atom's from the DFT code's built-in PBE atom)."}, "check_against_measurements": "On 36 measured main-group bond enthalpies (nearly all to H, halogens or alkyls, and none of them to Ga or In), ωB97M-V is off by a mean of 10 kJ/mol (3.1%), and passes the marks that were set beforehand. Its changes between like molecules are 18% off, and 40 of the 40 clear ones have the right sign. The other methods' mean errors are PBE0-D3(BJ) 4.7% on 39, r²SCAN-D4 5.4% on 39, ωB97M(2) 3.3%, CCSD(T) 3.3% on 38. Cases that the two ωB97M functionals were probably fitted to don't count for those.", "check_of_the_search": "Of 139 random reactions that were searched again, with 2.5 times the effort and other random starts, 0 of 263 species and 2 of 32 saddles came out over 4 kJ/mol lower. The largest fall in a barrier was 41 kJ/mol (13%). The reaction enthalpies moved by a mean of 0.1 kJ/mol (0.04%). That leaves out 1 whose repeat hadn't ended.", "products_less_reactants": {"enthalpy_at_298_K_kJ_per_mol": {"ωB97M-V": 299.0, "PBE0-D3(BJ)": 303.1, "r²SCAN-D4": 300.7, "ωB97M(2)": 312.3, "CCSD(T)": 308.7}, "agreement": "The 5 values agree on its sign. They span 13 kJ/mol, or 4% of ωB97M-V's.", "its_parts_kJ_per_mol": {"ωB97M-V electronic energy": 318.2, "spin–orbit shift": -15.7, "PBE0-D3(BJ) zero-point energy": -4.8, "heating to 298 K": 1.3}, "PBE0-D3(BJ)_entropy_at_298_K_J_per_mol_K": 146, "ωB97M-V_Gibbs_energy_at_1_bar_kJ_per_mol": {"298 K": 255, "500 K": 225, "700 K": 194}, "D3(BJ)_dispersion's_part_of_PBE0's_value_kJ_per_mol": 7.3}, "the_broken_bond_in_PBE0-D3(BJ)": {"ligand": "Br", "distances_Å": {"Sn–Br": 2.454}, "bond_order": 0.89, "relaxed_force_constant_N_per_m": 199, "ligand's_intrinsic_charge_e": -0.28, "ligand's_Bader_charge_e": -0.47, "electronic_energy_to_part_the_unrelaxed_fragments_kJ_per_mol": 325, "their_relaxation_afterwards_kJ_per_mol": {"the rest": -4, "the ligand": 0}}, "ceilings_on_the_rate": {"method": "A rough ceiling, as no path was searched: the equilibrium constant, times the rate at which the two products would rejoin if every collision of hard spheres 5 Å across did so, and at most kT/h. A barrier to rejoining, a change of spin or the need to line up makes the real rate lower, perhaps by powers of ten. It's the forward rate alone, in the high-pressure limit, so a small molecule at a reactor's pressure can be far slower, and a surface far faster. The rates aren't checked against measurements, and an error of 10 kJ/mol changes one 8-fold at 300 °C. The methods share their entropies, whose error can be tenfold too, and isn't in the spread.", "200 °C": {"log10_of_the_rate_per_s": {"ωB97M-V": -15.6, "PBE0-D3(BJ)": -16.0, "r²SCAN-D4": -15.8, "ωB97M(2)": -17.0, "CCSD(T)": -16.6}, "spread_across_methods_in_powers_of_ten": 1.5, "in_ωB97M-V": {"set_by": "the products' parting", "ΔH_kJ_per_mol": 299, "log10_of_the_prefactor_of_exp(−ΔH/RT)_per_s": 17.4}}, "300 °C": {"log10_of_the_rate_per_s": {"ωB97M-V": -9.8, "PBE0-D3(BJ)": -10.2, "r²SCAN-D4": -10.0, "ωB97M(2)": -11.0, "CCSD(T)": -10.7}, "spread_across_methods_in_powers_of_ten": 1.2, "in_ωB97M-V": {"set_by": "the products' parting", "ΔH_kJ_per_mol": 298, "log10_of_the_prefactor_of_exp(−ΔH/RT)_per_s": 17.4}}, "400 °C": {"log10_of_the_rate_per_s": {"ωB97M-V": -5.7, "PBE0-D3(BJ)": -6.1, "r²SCAN-D4": -5.9, "ωB97M(2)": -6.8, "CCSD(T)": -6.5}, "spread_across_methods_in_powers_of_ten": 1.0, "in_ωB97M-V": {"set_by": "the products' parting", "ΔH_kJ_per_mol": 298, "log10_of_the_prefactor_of_exp(−ΔH/RT)_per_s": 17.4}}}, "species": [{"species": "SnHBr3", "name": "tribromohydridotin", "formula": "HBr3Sn", "spin": "singlet", "starts_relaxed": {"by the learned potential": 16, "by DFT, until clearly higher": 3}, "in_PBE0-D3(BJ)": {"bonds_to_the_centre": [{"ligand": "H", "count": 1, "distances_Å": {"Sn–H": 1.698}, "bond_order": 0.86, "relaxed_force_constant_N_per_m": 228, "ligand's_intrinsic_charge_e": -0.11}, {"ligand": "Br", "count": 3, "distances_Å": {"Sn–Br": 2.454}, "bond_order": 0.89, "relaxed_force_constant_N_per_m": 199, "ligand's_intrinsic_charge_e": -0.28}], "angles_degrees": {"Br–Sn–Br": [108], "Br–Sn–H": [111]}, "centre's_charge_e": {"intrinsic": 0.97, "Bader": 1.69}, "dipole_moment_D": 1.54, "highest_filled_level_eV": -8.66, "orbital_gap_eV": 6.06, "zero_point_energy_kJ_per_mol": 24.4, "entropy_at_298_K_J_per_mol_K": 373, "strongest_harmonic_infrared_bands_[cm⁻¹,km/mol]": [[244, 5], [276, 92], [543, 152], [1971, 63]], "atoms_Å": "Sn 0.000 0.000 0.000; H -1.630 -0.471 0.078; Br 0.747 0.920 2.149; Br 0.331 1.716 -1.722; Br 1.431 -1.915 -0.551"}}, {"species": "SnHBr2", "name": "dibromohydridotin", "formula": "HBr2Sn", "spin": "doublet", "⟨S²⟩_in_ωB97M-V": 0.755, "starts_relaxed": {"by the learned potential": 16, "by DFT, until clearly higher": 3}, "in_PBE0-D3(BJ)": {"bonds_to_the_centre": [{"ligand": "H", "count": 1, "distances_Å": {"Sn–H": 1.738}, "bond_order": 0.88, "relaxed_force_constant_N_per_m": 185, "ligand's_intrinsic_charge_e": -0.11}, {"ligand": "Br", "count": 2, "distances_Å": {"Sn–Br": 2.487}, "bond_order": 0.96, "relaxed_force_constant_N_per_m": 176, "ligand's_intrinsic_charge_e": -0.29}], "angles_degrees": {"Br–Sn–Br": [107], "Br–Sn–H": [107]}, "centre's_charge_e": {"intrinsic": 0.7, "Bader": 1.26}, "centre's_intrinsic_spin_population": 0.64, "dipole_moment_D": 2.18, "highest_filled_level_eV": -6.98, "orbital_gap_eV": 2.68, "zero_point_energy_kJ_per_mol": 19.6, "entropy_at_298_K_J_per_mol_K": 344, "strongest_harmonic_infrared_bands_[cm⁻¹,km/mol]": [[242, 13], [258, 46], [452, 13], [491, 42], [1771, 100]], "atoms_Å": "Sn 0.000 0.000 0.000; H -1.089 0.952 0.963; Br 0.115 1.087 -2.234; Br 2.247 0.213 1.044"}}, {"species": "Br", "name": "bromine atom", "formula": "Br", "smiles": "[Br]", "spin": "doublet", "⟨S²⟩_in_ωB97M-V": 0.752}], "run_times": ["search over shapes, conformers and spins, with the learned potential OrbMol-v2, 2 runs (4 to 5 atoms): 13 to 16 s each on 4 vCPUs (AMD EPYC).", "PBE0-D3(BJ) relaxations and vibrations, in the DFT code, 3 runs (1 to 5 atoms): 7 to 565 s each on 4 vCPUs (AMD EPYC, Intel Xeon).", "single points in four functionals, with PBE0's charges and bond orders, in the DFT code, 3 runs (1 to 5 atoms): 12 to 120 s each on 4 vCPUs (AMD EPYC, Intel Xeon).", "PBE0 single points without and with spin–orbit coupling, in the DFT code, 3 runs (2 to 5 atoms): 3 to 31 s each on 4 vCPUs (AMD EPYC).", "CCSD(T) in a triple-zeta basis, and MP2 in a quadruple-zeta one, in the DFT code (5 atoms): 38 s on 16 vCPUs (AMD EPYC).", "CCSD(T) in a triple-zeta basis, and MP2 in a quadruple-zeta one, in the DFT code (4 atoms): 67 s on 8 vCPUs (AMD EPYC).", "CCSD(T) in a triple-zeta basis, and MP2 in a quadruple-zeta one, in the DFT code (1 atoms): 4 s on 4 vCPUs (AMD EPYC).", "PBE0-D3(BJ) single points of the two unrelaxed fragments, in the DFT code (4 atoms): 12 s on 4 vCPUs (AMD EPYC)."]}